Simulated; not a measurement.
{"formula": "ZnSnP2O7", "space_group": "P-1", "property": "spin–orbit splittings at the band edges", "method": {"name": "r²SCAN with spin–orbit coupling", "program": "dft", "known_error": "In our tests on 11 semiconductors with no atom heavier than tellurium, r²SCAN's split-off energies were typically 5% under the measured ones (in Carrier and Wei, arXiv:cond-mat/0403409), while its gaps are usually too narrow, and its spin splittings have had only one test against measurement (Sakano et al., arXiv:1205.3005)."}, "notes": ["The bands, and so the gap, were made self-consistent with spin–orbit coupling, with no atom moved.", "The crystal has an inversion, which with time reversal keeps every level twofold, so no band's spins are split.", "Coordinates of k are in the reciprocal axes of the conventional cell.", "The remaining notes are on the crystal's structure and ground state.", "The gap in r²SCAN is typically 20 to 30% too narrow, by our tests."], "caution": "The crystal's structure or ground state is in some doubt; see the notes after the results.", "structure": {"cell": {"a": 6.676, "b": 6.627, "c": 6.896, "alpha": 87.35, "beta": 81.29, "gamma": 65.32}, "sites": [["Zn", "2i", 0.1002, 0.3345, 0.3136], ["Sn", "2i", 0.2406, 0.8968, 0.843], ["P", "2i", 0.2491, 0.7649, 0.3827], ["P", "2i", 0.328, 0.3376, 0.8708], ["O", "2i", 0.1124, 0.624, 0.4182], ["O", "2i", 0.1161, 0.9976, 0.3102], ["O", "2i", 0.1416, 0.5659, 0.854], ["O", "2i", 0.3211, 0.1685, 0.7352], ["O", "2i", 0.3463, 0.2655, 0.0845], ["O", "2i", 0.3644, 0.7656, 0.5553], ["O", "2i", 0.4428, 0.6354, 0.205]], "relaxed_in": "r²SCAN", "starting_structure": "a calculated one from the Materials Project"}, "values": {"r²SCAN_gap_without_the_coupling_eV": 3.45, "r²SCAN_gap_with_the_coupling_eV": 3.45, "valence_top_at": "near k = (0.25, 0.4, 0.02)", "conduction_bottom_at": "Γ", "valence_spin_splitting_meV": 0, "valence_spin_splitting_coefficient_α_eV_Å": 0, "conduction_spin_splitting_meV": 0, "conduction_spin_splitting_coefficient_α_eV_Å": 0}, "ground_state": {"method": "r²SCAN", "program": "dft", "energy_above_hull_meV_per_atom": 53, "magnetic_order": "none"}, "notes_on_the_results": {"notes": ["Without the coupling, neither edge is a threefold level that lies clear of the other bands, so no split-off energy is given.", "The remaining notes are on the crystal's structure and ground state.", "Another structure of this formula, one from the Materials Project in space group P2_1/c, lies 21 meV per atom below the crystal."]}, "run_times": {"this_property": ["r²SCAN+SOC single point with band energies (22 atoms, 48 k-points, with a search for the band edges over many further k-points): 38 s on 16 vCPUs (Intel Xeon)."]}}